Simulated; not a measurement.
{"formula": "CuInBr4", "space_group": "P-42c", "property": "electric field gradients and quadrupole couplings", "method": {"name": "r²SCAN+rVV10", "program": "dft", "known_error": "In our tests on 74 crystals, 83 quadrupole couplings of various elements lay typically 10% from the measured ones, and within 25% four times in five, though small ones can be far off."}, "notes": ["The gradients are for atoms at rest. Vzz is the tensor's principal value of largest size. A coupling is the size of eQVzz/h, for the isotope's tabulated quadrupole moment Q (Stone, IAEA, INDC(NDS)-0833, 2021).", "Spin–orbit coupling is left out, which can move the gradients at and beside In. In our tests it moved some heavy elements' by next to nothing, and Bi's in Bi₂Se₃ by over half.", "The remaining notes are on the crystal's structure and ground state.", "r²SCAN binds monovalent Cu in halides too weakly against divalent Cu and the metal, by 0.3 to 0.5 eV for each Cu atom in our tests against measurement. So it makes the real CuCl, CuBr and CuI unstable, and halides with less Cu too stable.", "r²SCAN+rVV10 puts Cu's and Ag's filled d levels too high, so such a compound's gap is typically 1 to 2 eV too narrow, and can close."], "values": {"sites": {"Cu": {"Vzz_1e21_V_per_m2": -0.68, "asymmetry": 0.0, "Vzz_axis": "along c", "isotope": "63Cu", "quadrupole_coupling_size_MHz": 3.59, "highest_NQR_line_MHz": 1.8}, "In": {"Vzz_1e21_V_per_m2": -0.24, "asymmetry": 0.61, "isotope": "115In", "quadrupole_coupling_size_MHz": 4.48, "highest_NQR_line_MHz": 0.724}, "Br": {"Vzz_1e21_V_per_m2": 33.0, "asymmetry": 0.72, "isotope": "79Br", "quadrupole_coupling_size_MHz": 246, "highest_NQR_line_MHz": 133}}}, "structure": {"cell": {"a": 5.632, "c": 11.194}, "sites": [["Cu", "2e", 0, 0, 0], ["In", "2b", 0.5, 0, 0.25], ["Br", "8n", 0.2654, 0.2433, 0.62]], "relaxed_in": "r²SCAN+rVV10", "starting_structure": "a calculated one, made by putting other elements into a structure from the Materials Project or the Crystallography Open Database and relaxing it with the learned potential PET-OMat"}, "ground_state": {"method": "r²SCAN+rVV10", "program": "dft", "energy_above_hull_meV_per_atom": 44, "magnetic_order": "none"}, "notes_on_the_results": {"notes": ["By Löwdin's projections, Cu's d orbitals hold 9.89 electrons, and dxy + dx²−y² − (dxz + dyz)/2 − dz² is −0.02, with z along the axis of Vzz. These counts move charge from anions to cations, so they compare only between sites with like neighbours, and to about 0.03 electron. A positive imbalance makes Vzz more positive, but uneven p orbitals, which aren't counted, often outweigh it."]}, "run_times": {"this_property": ["r²SCAN+rVV10 single point with electric field gradients (12 atoms, 128 k-points): 30 s on 4 vCPUs (Intel Xeon).", "r²SCAN+rVV10 single point (12 atoms, 128 k-points): 36 s on 4 vCPUs (Intel Xeon).", "Together these used 4.4 vCPU-minutes."]}}